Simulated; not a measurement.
{"formula": "KNi(N2HS2)(CN)2", "space_group": "P2_1/c", "property": "spin–orbit splittings at the band edges", "method": {"name": "r²SCAN with spin–orbit coupling", "program": "dft", "known_error": "In our tests on 11 semiconductors with no atom heavier than tellurium, r²SCAN's split-off energies were typically 5% under the measured ones (in Carrier and Wei, arXiv:cond-mat/0403409), while its gaps are usually too narrow, and its spin splittings have had only one test against measurement (Sakano et al., arXiv:1205.3005)."}, "notes": ["The bands, and so the gap, were made self-consistent with spin–orbit coupling, with no atom moved.", "The crystal has an inversion, which with time reversal keeps every level twofold, so no band's spins are split.", "Coordinates of k are in the reciprocal axes of the conventional cell.", "The remaining notes are on the crystal's structure and ground state.", "The gap in r²SCAN+rVV10 is typically 20 to 30% too narrow, by our tests."], "structure": {"cell": {"a": 4.007, "b": 18.008, "c": 10.361, "beta": 95.07}, "sites": [["K", "4e", 0.2208, 0.0703, 0.1426], ["Ni", "4e", 0.2984, 0.1203, 0.701], ["C", "4e", 0.256, 0.02, 0.6715], ["C", "4e", 0.4604, 0.5996, 0.6474], ["N", "4e", 0.0426, 0.1436, 0.5503], ["N", "4e", 0.1291, 0.2232, 0.1205], ["N", "4e", 0.2322, 0.5444, 0.1623], ["N", "4e", 0.3135, 0.5826, 0.5494], ["H", "4e", 0.062, 0.6069, 0.018], ["S", "4e", 0.0482, 0.7277, 0.9878], ["S", "4e", 0.3519, 0.2351, 0.7428]], "relaxed_in": "r²SCAN+rVV10", "starting_structure": "a calculated one from the Materials Cloud three-dimensional crystals database, as copied in the data set Massive Atomic Diversity"}, "values": {"r²SCAN_gap_without_the_coupling_eV": 1.66, "r²SCAN_gap_with_the_coupling_eV": 1.65, "valence_top_at": "near k = (0.29, 0, 0)", "conduction_bottom_at": "near k = (0.33, 0, 0.08)", "valence_spin_splitting_meV": 0, "valence_spin_splitting_coefficient_α_eV_Å": 0, "conduction_spin_splitting_meV": 0, "conduction_spin_splitting_coefficient_α_eV_Å": 0}, "ground_state": {"method": "r²SCAN+rVV10", "program": "dft", "energy_above_hull_meV_per_atom": 331, "magnetic_order": "none"}, "notes_on_the_results": {"notes": ["Without the coupling, neither edge is a threefold level that lies clear of the other bands, so no split-off energy is given."]}, "run_times": {"this_property": ["r²SCAN single point, 2 runs (44 atoms): 8 s (16 k-points) and 32 s (48 k-points) on 16 vCPUs (Intel Xeon).", "r²SCAN single point with band energies, 3 runs (44 atoms, 16 k-points): from 24 s (bands at 43 k-points) to 30 s (bands at 44 k-points) on 16 vCPUs, summing to 82 s.", "r²SCAN+SOC single point with band energies (44 atoms, 16 k-points, with a search for the band edges over many further k-points): 40 s on 16 vCPUs (Intel Xeon).", "Together these used 43 vCPU-minutes."]}}